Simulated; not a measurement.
{"formula": "Y3SnSe2", "space_group": "C2/c", "property": "band gap", "method": {"name": "HSE06, without phonons or spin–orbit coupling, but for the values that name the coupling", "program": "dft", "known_error": "In our tests HSE06 closed several narrow gaps, of up to 0.3 eV, and an optical one of 0.75 eV. A zero can also be false where the real crystal has a lower symmetry."}, "notes": ["The calculation keeps the crystal's symmetry, so it could miss a gap that needs orbitals or charges to order, or atoms to pair."], "values": {"band_gap_eV": 0.0, "band_gap_with_spin_orbit_eV": 0.0}, "structure": {"cell": {"a": 7.246, "b": 12.54, "c": 7.246, "beta": 109.45}, "sites": [["Y", "4c", 0.25, 0.25, 0], ["Y", "8f", 0.2438, 0.0851, 0.498], ["Sn", "4e", 0, 0.5822, 0.25], ["Se", "4e", 0, 0.2509, 0.25], ["Se", "4e", 0, 0.9167, 0.25]], "relaxed_in": "r²SCAN+rVV10", "starting_structure": "a calculated one from the Alexandria database"}, "ground_state": {"method": "r²SCAN+rVV10", "program": "dft", "energy_above_hull_meV_per_atom": 0, "band_gap_eV": 0.0, "band_gap_with_spin_orbit_eV": 0.0, "magnetic_order": "none"}, "notes_on_the_results": {"notes": ["When HSE06 is made self-consistent with spin–orbit coupling, there is still no gap."]}, "run_times": {"this_property": ["HSE06 single point with band energies (12 atoms, 60 k-points, bands at 6 k-points): 41 s on 16 vCPUs (AMD EPYC).", "r²SCAN+SOC single point with band energies (12 atoms, 100 k-points, with a search for the band edges over many further k-points): 27 s on 16 vCPUs (Intel Xeon).", "HSE06+SOC single point with band energies (12 atoms, 60 k-points, bands at 2 k-points): 3.6 min on 32 vCPUs (AMD EPYC).", "r²SCAN single point, 2 runs (12 atoms): 14 s (32 k-points) and 59 s (288 k-points) on 4 vCPUs (Intel Xeon).", "r²SCAN single point with band energies (12 atoms, 160 k-points, bands at 241 k-points): 34 s on 4 vCPUs (AMD EPYC 9R05).", "Together these used 2.4 vCPU-hours."]}}